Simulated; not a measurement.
{"formula": "SrZnOTe", "space_group": "P2_12_12_1", "property": "refractive index and optical absorption", "method": {"name": "r²SCAN by independent particles, moved to HSE06's gap, without excitons, local fields, phonons or spin–orbit coupling", "program": "dft", "known_error": "In our tests on 54 crystals with direct gaps over 1.2 eV, it missed the refractive index measured below the gap by 3% on average, while Abbe numbers were about a quarter too high, and absorption near the edge was often only half the measured."}, "notes": ["If p, d or f levels of Te form a band edge, spin–orbit coupling mixes them, which can shrink the spread between polarisations.", "The onsets share the error of HSE06's gap. In our tests on 150 semiconductors to which it gave 1 to 4 eV, HSE06 missed the measured gap by 0.3 eV on average, and was up to about 1 eV too narrow in ionic ones.", "The remaining notes are on the crystal's structure and ground state.", "The gap in r²SCAN is typically 20 to 30% too narrow, by our tests.", "With spin–orbit coupling a gap in r²SCAN is usually too narrow, so it needn't be nearer the real one than the gap without."], "caution": "Some of these results are doubtful; see the notes after them.", "values": {"refractive_index_at_long_wavelengths": 2.34, "electronic_permittivity": 5.47, "refractive_index_at_589_nm": 2.48, "refractive_index_at_589_nm_by_polarisation": {"along a": 2.41, "along b": 2.6, "along c": 2.43}, "birefringence_at_long_wavelengths": 0.15, "birefringence_at_589_nm": 0.191, "abbe_number": 12, "onset_of_direct_absorption_at_1_per_μm_eV": 3.12, "onset_above_band_gap_eV": 0.13, "onset_of_direct_absorption_at_10_per_μm_eV": 3.78, "direct_absorption_at_589_nm_per_μm": 0, "efficiency_of_an_ideal_solar_cell_0.5_μm_thick_by_direct_absorption_percent": 3.6}, "structure": {"cell": {"a": 6.244, "b": 7.446, "c": 7.952}, "sites": [["Sr", "4a", 0.0867, -0.0051, 0.3039], ["Zn", "4a", 0.0966, 0.314, 0.5937], ["O", "4a", 0.1051, 0.7645, 0.089], ["Te", "4a", 0.0914, 0.6729, 0.6324]], "relaxed_in": "r²SCAN", "starting_structure": "a calculated one from the Open Quantum Materials Database"}, "ground_state": {"method": "r²SCAN", "program": "dft", "energy_above_hull_meV_per_atom": 65, "magnetic_order": "none"}, "notes_on_the_results": {"notes": ["Every transition is moved up by 0.47 eV, which makes the least direct gap 2.99 eV, as in HSE06. That is also its band gap.", "The transition across r²SCAN's least direct gap, at Γ, is allowed: its Kane energy 2|p|²/m is 2.75 eV, as a mean over polarisations (8.2 along a, 0.00 along b and 0.00 along c).", "Some polarisation reaches 1 per μm at 3.01 eV, and at 3.25 eV all of them do, a spread of 0.24 eV. By axis, it is first reached at 3.01 eV along a, 3.25 eV along b and 3.15 eV along c.", "Up to 10 eV, the mean ε₂, smoothed by 0.1 eV, has peaks of 6.5 at 4.2 eV and 9.6 at 5.3 eV.", "Sunlight (AM1.5G) offers 1.9 mA/cm² above the band gap of 2.99 eV, of which a film 500 nm thick on a mirror, with no reflection at its front, absorbs 1.5. With only the radiative loss of a perfect absorber with that gap, a film's efficiency would be 3.6%.", "Spin–orbit coupling, which is left out, narrows the least direct gap by 0.17 eV, and may move the onsets by as much.", "The remaining notes are on the crystal's structure and ground state.", "Another structure of this formula, one from OQMD in space group P6_3mc, lies 53 meV per atom below the crystal."]}, "run_times": {"this_property": ["HSE06 single point with band energies (16 atoms, 36 k-points, bands at 7 k-points): 48 s on 16 vCPUs (Intel Xeon).", "r²SCAN single point with independent-particle optics (16 atoms, 48 k-points, 24-point k-mesh for the optics, 177 bands, k·p interpolation between the k-points): 2.9 min on 4 vCPUs (Intel Xeon).", "r²SCAN single point with independent-particle optics (16 atoms, 48 k-points, 1 k-point for the optics, 52 empty bands): 71 s on 4 vCPUs (Intel Xeon).", "Together these used 29 vCPU-minutes."]}}